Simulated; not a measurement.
{"formula": "ZnSnF4", "space_group": "P-1", "property": "lattice thermal conductivity", "of": {"temperature_K": 300}, "method": {"name": "the phonons' Boltzmann equation with three-phonon, four-phonon and isotope scattering, and wave-like tunnelling between branches, on forces from r²SCAN", "program": "The DFT code, phono3py 4.13 and FourPhonon 1.3, with our own scripts for the force constants", "known_error": "In our tests near 300 K, some in PBEsol, crystals that were too anharmonic for this method or had imaginary modes came out at 0.3 to 4 times the measured value."}, "notes": ["The crystal is taken as perfectly ordered, and any mixing of its elements on one kind of site, as in a solid solution, would usually lower the conductivity, and greatly if their masses differ widely.", "Wavevectors q are in the reciprocal axes of the conventional cell.", "The values leave out spin–orbit coupling.", "The remaining notes are on the crystal's structure and ground state.", "The gap of a halide in r²SCAN is typically 25 to 35% too narrow, by our tests."], "caution": "Some of these results are doubtful; see the notes after them.", "values": {"conductivity_W_per_m_K": null}, "structure": {"cell": {"a": 5.021, "b": 5.444, "c": 6.663, "alpha": 72.8, "beta": 70.86, "gamma": 89.57}, "sites": [["Zn", "1a", 0, 0, 0], ["Zn", "1e", 0.5, 0.5, 0], ["Sn", "2i", 0.2309, 0.7327, 0.5659], ["F", "2i", 0.0203, 0.9731, 0.3089], ["F", "2i", 0.1816, 0.4533, 0.3058], ["F", "2i", 0.236, 0.3486, 0.88], ["F", "2i", 0.3481, 0.829, 0.8787]], "relaxed_in": "r²SCAN", "starting_structure": "a calculated one from the Alexandria database"}, "ground_state": {"method": "r²SCAN", "program": "dft", "energy_above_hull_meV_per_atom": 19, "magnetic_order": "none"}, "notes_on_the_results": {"notes": ["The conductivity isn't settled, since at 300 K the calculated widths of its phonons are on average 21.3% of their frequencies, counting none as over 100%, and we trust this perturbation theory only up to 8%. Without four-phonon scattering, whose calculated rates are unsure once they are so high, the mean width would be 13.1%. The fitted force constants give no imaginary phonon.", "The solution itself came to 0.93 W/(m K), as a mean over directions. That and the figures below may be far off, and count as no values. In our tests, crystals that were too anharmonic mostly came out at 0.4 to 0.9 times their measured conductivities, but CuI at 4 times. The force constants were fitted to the forces in 142 randomly displaced supercells, with Born charges found by perturbation theory with r²SCAN.", "By direction, the solution came to 0.97 W/(m K) along a, 0.96 along b and 0.93 along c, and its principal values are 0.80, 0.93 and 1.08. The lowest lies 34° from the normal to a and b.", "The heat capacity is 2.72 MJ/(m³ K). In displacements as large as classical thermal motion's, the cubic forces are 22% of the harmonic ones. The strongest bonds set that figure, which says little of a loosely held atom. Over all the modes, most of which carry little heat, the phonons' widths are on average 21.3% of their frequencies, and would be 13.1% without four-phonon scattering. Four-phonon collisions make 32% of the scattering of those that carry the heat.", "Half of the heat is carried by phonons below 85 cm⁻¹, and nine tenths below 374, in a spectrum that reaches 502. Half is carried by free paths of over 0.39 nm, in modes that hold 6.2% of the heat capacity. Half is carried by phonons that are faster than 1.8 km/s, and half by those that live longer than 0.28 ps. These medians follow whichever modes still carry the heat, so more scattering can raise them.", "By frequency, in steps of 50 cm⁻¹ from zero, the shares of the heat are 39, 15, 9, 8, 7, 6, 5, 5 and 5%, with 3% above 450. By branch, counted from the lowest at each wavevector, the first 6 carry 13, 23, 8, 4, 3 and 2%, and the other 30 together 48%.", "These are the 8 modes with the largest shares of the heat on this mesh of 693 wavevectors, each with its number of equivalent wavevectors, its frequency, speed and lifetime, and their joint share: branch 2 at q = (1/11, 0, 0), ×2, 16 cm⁻¹, 2.5 km/s, 16 ps, 4.1%; branch 2 at q = (1/11, 0, 1/7), ×2, 21 cm⁻¹, 2.4 km/s, 10 ps, 2.7%; branch 1 at q = (1/11, 0, 0), ×2, 13 cm⁻¹, 2.0 km/s, 16 ps, 2.7%; branch 2 at q = (0, 1/9, 0), ×2, 17 cm⁻¹, 2.4 km/s, 10 ps, 2.6%; branch 1 at q = (1/11, 0, 1/7), ×2, 17 cm⁻¹, 2.3 km/s, 5.4 ps, 1.3%; branch 1 at q = (1/11, −1/9, 0), ×2, 19 cm⁻¹, 2.1 km/s, 7.2 ps, 1.2%; branch 1 at q = (0, 1/9, 0), ×2, 17 cm⁻¹, 2.6 km/s, 4.0 ps, 1.2%; branch 1 at q = (0, 0, 1/7), ×2, 16 cm⁻¹, 2.2 km/s, 4.4 ps, 1.0%. The modes nearest Γ also stand for the longer waves that the mesh misses, so their shares, and those of the lowest frequencies, depend on the mesh. The four-phonon rates are sampled at random, so the lifetime and share of a mode that is scattered mostly that way can be far off.", "It would be 23% higher without four-phonon scattering, the same with one isotope of each element, and the same by relaxation times. Tunnelling between modes gives 68% of it, or 0.63 W/(m K), which is left out of the shares of the heat above. Our own correction for the longest sound waves, which phono3py's mesh samples poorly, gives 3% of the conductivity. In grains of 100 nm, whose walls scatter every phonon, it is 0.92 W/(m K), or 99% as much. That includes 0.63 W/(m K) of tunnelling, which was calculated again with the walls' scattering added to the modes' widths. Of the heat in those grains, tunnelling aside, half is carried below 97 cm⁻¹ and nine tenths below 379, and the lowest three branches carry 40%. With tunnelling, the conductivity within such a grain is 0.94 W/(m K) along a, 0.95 along b and 0.92 along c. Tunnelling isn't calculated again for the mean values without four-phonon scattering and with one isotope of each element, but is held at 0.63 W/(m K).", "By the fitted force constants, the lowest optical mode at Γ is 56 cm⁻¹, moving the atoms mostly along c, with 94% of its kinetic energy on Sn; and the lowest mode of the waves that double the cell, at q = (0, 0, 1/2), is 17 cm⁻¹, with 75% of its kinetic energy on Sn, 14% on F and 11% on Zn. Under 40 cm⁻¹ the fit can be off by tens of cm⁻¹, and can hide a weak instability. A mode can be low because its atoms are heavy, so these shares needn't show which atom is held most loosely.", "At 300 K its phonons are strongly damped. Heat then also shifts their frequencies, which is left out, and can change the value by a third or more.", "In its harmonic spectrum, by frozen waves, a mode at Γ or on the zone's boundary is too soft, beside the calculation's noise, to be sure of its frequency or that it's real."]}, "run_times": {"this_property": ["Drawing of randomly displaced supercells: 2 s on 4 vCPUs (AMD EPYC).", "r²SCAN single point, 42 runs: from 6 s (60 atoms, 6 k-points) to 11 s (60 atoms, 2×2×2 k-mesh) on 16 vCPUs, summing to 6.2 min.", "r²SCAN single point, 104 runs: from 11 s (48 atoms, 4 k-points) to 25 s (48 atoms, 2×2×2 k-mesh) on 4 vCPUs (AMD EPYC), summing to 31 min.", "r²SCAN DFPT permittivity and Born charges with their ground state (12 atoms, 60 k-points, further k-points of its own for the field's response): 18 s on 16 vCPUs (AMD EPYC).", "phono3py and FourPhonon, phonon Boltzmann transport with three-phonon scattering and randomly sampled four-phonon processes, after a fit of force constants to given forces (12 atoms, 693 three-phonon q-points): 10 min on 16 vCPUs (AMD EPYC).", "Together these used 6.5 vCPU-hours."]}}